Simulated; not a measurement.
{"formula": "Ca2Rh2GaSn3", "space_group": "Cm", "property": "orbital make-up of the electronic states", "method": {"name": "r²SCAN, with Löwdin's projections of the states", "program": "our DFT code", "known_error": "In our tests on 61 crystals, our DFT code and VASP agreed within 0.05 eV on a centre and 1 point on a share nine times in ten, but another choice of orbitals often changes a share by 10 to 60% of itself, and typically moves a centre by 0.1 eV, or by 0.3 for an early metal's d and 0.7 for a metal's p."}, "notes": ["Our DFT code projects the states on free atoms' orbitals, made orthogonal by Löwdin's method, and our own script averages over energy, so counts and shares are approximate.", "A shell's centre is the mean energy of the middle 80% of its filled states, over all its element's atoms, and its marks are the means around their 10% and 90% points. Its count includes its share of the bonds, so a formally empty shell has one too.", "Energies are from the Fermi level, and states are counted down to −12 eV, or −17 for Ga 4s, Ga 4p, Sn 5s and Sn 5p. A shell may have gaps between its marks, so its centre is a mean and needn't be a level. Weight in a distant band can pull a mark far out, and the centre too.", "Densities of states are of both spins, and are converged to about 5%, except beside narrow peaks and in dips. Those at the Fermi level are averaged over about 0.1 eV, so beside a steep edge they take in its tail.", "The rest of the states lies in shells that aren't named, such as most elements' outer s, or in no orbital, as between the atoms. Most metals' empty p shells aren't projected on, so their neighbours' counts and shares take in part of that weight.", "The empty d shell of Ca is projected on for the shares, and not for the counts.", "The d shell of Ca is wide enough to take in part of the neighbours' states, so its weight at the Fermi level can be too high.", "These states are calculated without spin–orbit coupling, which would split Sn 5p."], "values": {"filled_shells": {"Rh 4d": {"electrons_per_atom": 8.6, "centre_eV": -2.43, "lower_mark_eV": -4.2, "upper_mark_eV": -1.1}, "Ga 4s": {"electrons_per_atom": 1.3, "centre_eV": -6.37, "lower_mark_eV": -8.8, "upper_mark_eV": -2.3}, "Ga 4p": {"electrons_per_atom": 2.3, "centre_eV": -2.79, "lower_mark_eV": -7.1, "upper_mark_eV": -0.5}, "Sn 5s": {"electrons_per_atom": 1.4, "centre_eV": -7.65, "lower_mark_eV": -9.7, "upper_mark_eV": -2.9}, "Sn 5p": {"electrons_per_atom": 2.9, "centre_eV": -3.01, "lower_mark_eV": -6.5, "upper_mark_eV": -0.6}}, "states_at_the_fermi_level_per_eV_per_atom": 0.39, "mean_states_per_eV_per_atom_in_ranges_from_the_fermi_level": {"−1.5 to 0 eV": 0.56, "−0.3 to 0 eV": 0.44, "0 to 0.3 eV": 0.36, "0 to 1.5 eV": 0.33}, "shares_at_the_fermi_level_percent": {"Sn 5p": 31, "Rh 4d": 27, "Ca 3d": 18, "Ga 4p": 10, "Sn 5s": 4, "Ga 4s": 2, "the rest": 7}, "states_at_the_fermi_level_per_eV_per_atom_of_its_element": {"Ca 3d": 0.28, "Rh 4d": 0.43, "Ga 4s": 0.052, "Ga 4p": 0.33, "Sn 5s": 0.047, "Sn 5p": 0.33}}, "structure": {"cell": {"a": 10.775, "b": 4.329, "c": 7.339, "beta": 90.08}, "sites": [["Ca", "2a", 0, 0, 0], ["Ca", "2a", 0.1333, 0, 0.5223], ["Rh", "2a", 0.2722, 0, 0.9961], ["Rh", "2a", 0.8503, 0, 0.5076], ["Ga", "2a", 0.7223, 0, 0.808], ["Sn", "2a", 0.4163, 0, 0.3001], ["Sn", "2a", 0.4213, 0, 0.7066], ["Sn", "2a", 0.7069, 0, 0.2013]], "relaxed_in": "r²SCAN", "starting_structure": "a calculated one from the Open Quantum Materials Database"}, "ground_state": {"method": "r²SCAN", "program": "our DFT code", "energy_above_hull_meV_per_atom": 23, "magnetic_order": "none"}, "notes_on_the_results": {"notes": ["Within 1.5 eV of the Fermi level the density of states, per eV and atom and averaged over about 0.1 eV, is highest (0.71) at −1.10 eV. Within 1.5 eV of the Fermi level it is lowest (0.30) at +0.95 eV."]}, "run_times": {"this_property": ["Our DFT code, r²SCAN single point with density of states, 2 runs (8 atoms, 405 k-points, 2,304-point k-mesh for the density of states): 77 to 79 s each on 16 vCPUs (AMD EPYC).", "Of these, the runs added for the analysis of the shells (methods run: r²SCAN) used 21 vCPU-minutes.", "Of these, the runs added for the analysis of the Fermi level (methods run: r²SCAN) used 21 vCPU-minutes.", "A calculation may also rest on runs that weren't added for it."]}}